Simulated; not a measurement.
{"step": "(Cp)* → cyclo[CCHCHCHCH]* + H*", "abbreviations": {"Cp": "cyclopentadienyl, C5H5"}, "face": "C49-TiSi₂(021)", "about": "Part of a network of reactions for the thermal atomic layer deposition of TiSi2 on itself. The slab was cut from the crystal at rev-vdW-DF2's lattice (a = 3.537, b = 13.585, c = 3.572 Å), and is 8.6 Å thick, with its lowest 56% of atoms held and Si outermost. In rev-vdW-DF2 it had the lowest surface energy, by only 0.1%, of 34 endings of 9 low-index faces that aren't polar, each in its smallest cell, at chemical potentials midway between those of the film's equilibria with its two neighbouring solids. In rev-vdW-DF2's tests of this slab with Cl, CO and an adatom, a finer k-mesh than the energies' moved an energy of adsorption by up to 0.010 eV (0.7%), a wider cell (where the site was the same) by 0.01 eV (0.8%), and more held layers by 0.04 eV (3.3%), where the percentages are of those energies' mean size. By rev-vdW-DF2's static energies this ending would take up more Si even at the film's Si-poor limit, so a lone fragment here binds to a face that would probably be partly covered. The solid TiSi2 of a cycle's reactions is the usual form, against which this one's static energy is -0.015 eV an atom in rev-vdW-DF2. The film is taken to be this form of the crystal, though it may grow in another, or be amorphous.", "method": "Plane-wave PAW DFT in our DFT code. rev-vdW-DF2 made the structures and vibrations, from starts that learned potentials proposed, and r²SCAN+rVV10, optB88-vdW and RPBE are single points on those structures. optB88-vdW is close kin to rev-vdW-DF2, so their agreement shows little, and RPBE has no dispersion, so it binds large fragments too weakly. A star marks what is adsorbed. Each fragment is alone in its cell on a clean face, where a film that grows is crowded and rough. Energies are electronic, with no zero-point energy unless they say so. The slab is Ti30Si60, with its lowest 50 atoms held, in a cell of 1.36 nm² by 27.5 Å, with a dipole correction. Its k-mesh is 2×2 shifted for structures and 3×3 for energies, which are extrapolated from a Gaussian smearing of 0.2 eV. Each energy had a search for lower electronic states. rev-vdW-DF2's also tested for a magnet, and the other methods have spin only where it found one. Wavenumbers are with the slab held still, so by the reduced mass the stretch of a bond to one of its atoms is too low, by up to about half where that atom is much the lighter. Reactants and products are each at their lowest found, and apart, from runs that aren't among those timed here. Atoms count as bonded within 1.22 times the sum of their covalent radii plus 0.1 Å, and hollows of different stacking aren't told apart.", "search": "The learned potential PET-MAD began 18 scans and 40 guesses with the bonds half made, and refined the lowest, which it also tried at 24 other places. Another learned potential climbed from 32 copies of the lowest tops. DFT tried 2 of the lowest paths, and a lower one may exist. Moves between sites and conformers are taken to be faster than the step. One calculator jumped between all these structures, which is the likely cause of any warning on its trajectory's energy.", "known_errors": ["Against 15 barriers of small molecules on Ru, Rh, Ir and NiAl, derived from measurements (three are those of functionals that match molecular beams, one of them RPBE), the mean absolute error was 0.41 eV (46% of the mean size) in rev-vdW-DF2, 0.50 (55%) in r²SCAN+rVV10, 0.35 (39%) in optB88-vdW and 0.16 (18%) in RPBE. On average rev-vdW-DF2 put the 7 from the gas 0.56 eV (77%) too low, the 5 splittings on the surface 0.29 eV (31%) too low and the 3 recombinations 0.28 eV (22%) too high. In rev-vdW-DF2, 29 differences between them of over 0.2 eV (0.87 on average) were 58% off, and 86% had the right sign. So rev-vdW-DF2 missed our pass mark (0.2 eV and 25%, with differences under 50% off and 85% right in sign). RPBE met it. Trends between faces are barely tested. No measured case had a halogen, a precursor or a large ligand, or was on Mo or a silicide.", "A random 162 steps were searched again on PET-MAD alone, about three times as hard and from another seed. In rev-vdW-DF2 its top was over 0.1 eV lower (about 14% of a typical barrier) in 24, and that much higher in 11. Only 10 of the lower ones were converged saddles that lead to the products, and those were at most 0.5 eV lower.", "As a test of the program alone, VASP made r²SCAN+rVV10 single points on the same structures for 1099 steps of smaller fragments without spin. Its barriers differed from our DFT code's by a mean 0.004 eV (0.6% of their mean size), and by at most 0.03."], "outcome": "The top is a saddle that was converged on DFT's forces, with a negative curvature along its mode. DFT relaxations from its two sides gave the structures before and after it. Those could stop at 0.05 eV/Å, so either may be a shelf and no true minimum.", "top_above_the_reactants_eV": {"rev-vdW-DF2": 0.86, "r²SCAN+rVV10": 0.94, "optB88-vdW": 0.89, "RPBE": 0.8, "range": "0.14 eV, 16% of their mean size (0.08 eV without RPBE)"}, "reaction_energy_eV": {"rev-vdW-DF2": -0.24, "r²SCAN+rVV10": -0.32, "optB88-vdW": -0.09, "RPBE": 0.19, "range": "0.51 eV, 243% of their mean size (0.23 eV without RPBE)", "signs": "differ, but only by RPBE's"}, "rates": {"about": "By transition-state theory, at kT/h over the highest in free energy of the top and the two sides, with no tunnelling, diffusion or count of equivalent paths. Where two fragments meet, a constant is per site, and is to be multiplied by both coverages. The adsorbate's atoms vibrate harmonically on a rigid slab, with imaginary modes and those under 50 cm⁻¹ raised to that, which understates the entropy of what is loosely bound.", "°C": [200, 300, 400], "forward": {"rev-vdW-DF2_zero_point_change_to_the_top_eV": -0.18, "rev-vdW-DF2_prefactor_over_the_top_at_300_°C_per_s": "8.6e+12", "log10_rate_constant_per_s": {"rev-vdW-DF2": [5.6, 7.0, 7.9], "r²SCAN+rVV10": [4.7, 6.2, 7.3], "optB88-vdW": [5.3, 6.7, 7.7], "RPBE": [6.3, 7.5, 8.4], "range": [1.6, 1.3, 1.1], "range_without_RPBE": [0.9, 0.8, 0.6]}}, "backward": {"rev-vdW-DF2_zero_point_change_to_the_top_eV": 0.03, "rev-vdW-DF2_prefactor_over_the_top_at_300_°C_per_s": "6.7e+13", "log10_rate_constant_per_s": {"rev-vdW-DF2": [1.7, 3.9, 5.4], "r²SCAN+rVV10": [0.0, 2.4, 4.2], "optB88-vdW": [2.9, 4.9, 6.2], "RPBE": [7.0, 8.2, 9.1], "range": [7.0, 5.8, 4.9], "range_without_RPBE": [2.9, 2.5, 2.0]}}}, "in_rev-vdW-DF2": {"apart": {"(Cp)*": "C to 1 Si", "cyclo[CCHCHCHCH]*": "C to 1 Si and 2 Ti; C to 1 Ti (×2); C to 1 Si (×2)", "H*": "H to 1 Si"}, "along_the_path": {"before": {"eV_against_the_top_on_the_structures_mesh": -0.78, "parting_C3–H4_Å": 1.1, "bonded": "C to 1 Si"}, "top": {"eV_against_the_top_on_the_structures_mesh": 0.0, "parting_C3–H4_Å": 1.65, "bonded": "C to 1 Si and 1 Ti; H to 1 Si and 1 Ti"}, "after": {"eV_against_the_top_on_the_structures_mesh": -0.37, "parting_C3–H4_Å": 2.69, "bonded": "C to 1 Si and 1 Ti; H to 1 Si and 1 Ti"}}, "at_the_top": {"bonds_to_the_slab_Å": {"C3–Si(s)": [1.9], "C3–Ti(s)": [2.42], "H4–Ti(s)": [1.86], "H4–Si(s)": [1.89]}, "own_bonds_Å": {"C1–C3": 1.49, "C3–C5": 1.48, "C5–C7": 1.37, "C1–C9": 1.37, "C7–C9": 1.44}, "bader_charge_e": -1.12, "bader_charges_e": {"C1": -0.07, "C3": -0.87, "C5": -0.06, "C7": -0.04, "C9": -0.03}, "work_function_eV": {"clean": 4.95, "with_it": 4.76}, "d_band_centre_of_the_bonded_atoms_when_clean_eV": 1.01, "largest_move_of_a_slab_atom_Å": 0.11, "wavenumbers_cm-1": "912i 70 85 138 185 212 312 556 618 667 704 724 800 829 878 897 971 1025 1053 1106 1111 1259 1334 1373 1396 1510 3106 3116 3128 3141", "structure_Å": "C1 0.00 0.00 2.01; H2 0.71 -0.77 1.73; C3 -0.72 0.86 1.04; H4 0.76 1.47 0.65; C5 -1.52 1.76 1.89; H6 -2.21 2.51 1.52; C7 -1.27 1.48 3.21; H8 -1.72 1.98 4.06; C9 -0.33 0.39 3.28; H10 0.06 -0.05 4.20; Ti(s) 0.03 1.94 -1.00; Si(s) -1.67 -0.06 -0.34; Si(s) 2.43 2.08 0.04"}}, "run_times": ["a search for a fragment's poses with the learned potential PET-MAD (100 atoms): 611 s on 16 vCPUs (AMD EPYC).", "a search for a step's saddles with the learned potential PET-MAD (100 atoms): 875 s on 16 vCPUs (AMD EPYC).", "rev-vdW-DF2 search for a saddle and its ends in our DFT code, with the learned potential PET-MAD choosing the steps (100 atoms): 647 s on 16 vCPUs (AMD EPYC).", "rev-vdW-DF2 relaxation of a slab in our DFT code (90 atoms): 52 s on 16 vCPUs (Intel Xeon).", "rev-vdW-DF2 single point on a slab in our DFT code, with a search for lower electronic states, 3 runs (90 to 100 atoms): 22 to 605 s each on 16 vCPUs (AMD EPYC, Intel Xeon).", "r²SCAN+rVV10 single point on a slab in our DFT code, with a search for lower electronic states, 2 runs (90 to 100 atoms): 124 to 172 s each on 16 vCPUs (AMD EPYC).", "optB88-vdW single point on a slab in our DFT code, with a search for lower electronic states, 2 runs (90 to 100 atoms): 68 to 122 s each on 16 vCPUs (Intel Xeon).", "RPBE single point on a slab in our DFT code, with a search for lower electronic states, 2 runs (90 to 100 atoms): 38 to 64 s each on 16 vCPUs (AMD EPYC).", "searches for saddles and their ends with a learned potential, and not DFT (100 atoms): 25 s on one shared H100.", "rev-vdW-DF2 force constants of an adsorbate by finite differences in our DFT code, 2 runs (100 atoms): 1,402 to 1,635 s each on 16 vCPUs (Intel Xeon)."]}